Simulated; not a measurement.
{"formula": "Ba3IrC4", "space_group": "C2/m", "property": "Mössbauer parameters", "of": {"nucleus": "193Ir"}, "method": {"name": "r²SCAN", "program": "dft", "known_error": "These runs use's own PAW data, which differ from the ground state's."}, "notes": ["Spin–orbit coupling is left out, which can move the gradients at and beside Ir. In our tests it moved some heavy elements' by next to nothing, and Bi's in Bi₂Se₃ by over half."], "values": {"sites": {"Ir": {"isomer_shift_mm_per_s": 1.48, "quadrupole_splitting_mm_per_s": -12.0, "Vzz_1e21_V_per_m2": -77.7, "asymmetry": 0.09, "Vzz_axis": "towards a neighbouring C"}}}, "structure": {"cell": {"a": 17.147, "b": 4.154, "c": 5.01, "beta": 100.4}, "sites": [["Ba", "2a", 0, 0, 0], ["Ba", "4i", 0.1689, 0, 0.706], ["Ir", "2d", 0, 0.5, 0.5], ["C", "4i", 0.3418, 0, 0.7746], ["C", "4i", 0.404, 0, 0.6637]], "relaxed_in": "r²SCAN", "starting_structure": "a calculated one from the Alexandria database"}, "ground_state": {"method": "r²SCAN", "program": "dft", "energy_above_hull_meV_per_atom": 0, "magnetic_order": "none"}, "notes_on_the_results": {"notes": ["The parameters are for atoms at rest. Velocities are for the γ ray of 73 keV. The splitting has the sign of eQVzz, for the ground level's tabulated quadrupole moment Q of +751 mb (Stone, IAEA, INDC(NDS)-0833, 2021).", "By Löwdin's projections in the DFT code, Ir's d orbitals hold 8.02 electrons, and dxy + dx²−y² − (dxz + dyz)/2 − dz² is +0.66, with z along the axis of Vzz. These counts move charge from anions to cations, so they compare only between sites with like neighbours, and to about 0.03 electron. A positive imbalance makes Vzz more positive, but uneven p orbitals, which aren't counted, often outweigh it.", "The isomer shift is against Ir metal, from the density at the nucleus by a straight line that is fitted to the measured shifts of 7 sites. So few sites make the known error itself unsure, and five of them are complex ions, which we calculated in salts of our own choice."]}, "run_times": {"this_property": ["r²SCAN single point with electric field gradients (8 atoms, 2,240 k-points): 1.8 min on 4 vCPUs (Intel Xeon).", "r²SCAN single point with electric field gradients on a coarser k-mesh as a check (8 atoms, 1,080 k-points): 1.8 min on 4 vCPUs (Intel Xeon).", "r²SCAN single point (8 atoms, 576 k-points): 10 s on 16 vCPUs (AMD EPYC).", "Together these used 17 vCPU-minutes."]}}